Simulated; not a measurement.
{"formula": "YFeGa4", "space_group": "P2_1/m", "property": "electric field gradients and quadrupole couplings", "method": {"name": "r²SCAN", "program": "dft", "known_error": "In our tests on 74 crystals, none a known magnet or with a U, 83 quadrupole couplings lay typically 10% from the measured ones, but small ones can be far off, and in four salts with nearly degenerate d orbitals Fe's Mössbauer splittings were mostly 1.6 to 3 times too large."}, "notes": ["The gradients are for atoms at rest. Vzz is the tensor's principal value of largest size. A coupling is the size of eQVzz/h, for the isotope's tabulated quadrupole moment Q (Stone, IAEA, INDC(NDS)-0833, 2021). A site's number counts its element's sites in the structure's order.", "The gradients are those of the magnetic state, whose order, uneven filling of the orbitals or slight distortion can give a site a gradient or an asymmetry that the structure's symmetry forbids. Where it makes a site's atoms differ, the largest is given. An NQR line leaves out the hyperfine field of that order, which would split it.", "The remaining notes are on the crystal's structure and ground state.", "r²SCAN puts the magnetic metals Cr, Fe and Co too low in energy beside many of their compounds, so one that has been made can seem unstable, most of all where that element is among its competing phases.", "r²SCAN can give a metal moments that are too large, or that the real one lacks, and can choose the wrong order."], "caution": "Some of these results are doubtful; see the notes after them.", "structure": {"cell": {"a": 4.173, "b": 6.355, "c": 8.025, "beta": 103.64}, "sites": [["Y", "2e", 0.4, 0.25, 0.7656], ["Fe", "2e", 0.6782, 0.25, 0.4469], ["Ga", "2a", 0, 0, 0], ["Ga", "2e", 0.5677, 0.25, 0.1451], ["Ga", "4f", 0.1531, 0.0503, 0.3664]], "relaxed_in": "r²SCAN", "starting_structure": "a guess, made by putting other elements into another crystal's structure, and relaxing or resizing it with learned potentials"}, "values": {"sites": {"Y": {"Vzz_1e21_V_per_m2": -2.34, "asymmetry": 0.74}, "Fe": {"Vzz_1e21_V_per_m2": -3.84, "asymmetry": 0.79}, "Ga1": {"Vzz_1e21_V_per_m2": 5.09, "asymmetry": 0.86, "Vzz_axis": "at 54° to its shortest bond (to Ga)", "isotope": "69Ga", "quadrupole_coupling_size_MHz": 21.0, "highest_NQR_line_MHz": 11.7}, "Ga2": {"Vzz_1e21_V_per_m2": -10.9, "asymmetry": 0.4, "Vzz_axis": "towards a neighbouring Fe", "isotope": "69Ga", "quadrupole_coupling_size_MHz": 44.9, "highest_NQR_line_MHz": 23.0}, "Ga3": {"Vzz_1e21_V_per_m2": 7.03, "asymmetry": 0.36, "Vzz_axis": "at 51° to its shortest bond (to Fe)", "isotope": "69Ga", "quadrupole_coupling_size_MHz": 29.1, "highest_NQR_line_MHz": 14.9}}}, "ground_state": {"method": "r²SCAN", "program": "dft", "energy_above_hull_meV_per_atom": 73, "magnetic_order": "antiferromagnetic"}, "notes_on_the_results": {"notes": ["By Löwdin's projections, Ga1's p orbital along the axis of Vzz holds 0.59 electrons, and the two across it 0.71 each on average; Ga2's p orbital along the axis of Vzz holds 0.82 electrons, and the two across it 0.63 each on average; Ga3's p orbital along the axis of Vzz holds 0.69 electrons, and the two across it 0.82 each on average. These counts move charge from anions to cations, so they compare only between sites with like neighbours, and to about 0.03 electron. In our tests an imbalance of under 0.2 electron followed the gradient poorly.", "At Y and Fe, a coarser mesh of k-points may change the gradient by up to a quarter, or by 0.04 × 10²¹ V/m² where it is small.", "Where the asymmetry is near 1, Vzz's sign and axis say little.", "The remaining notes are on the crystal's structure and ground state.", "The crystal's relaxation began in space group Cmcm with 12 atoms in the primitive cell, and didn't keep that symmetry."]}, "run_times": {"this_property": ["r²SCAN single point with electric field gradients, 2 runs (24 atoms, spin-polarised): 71 s (216 k-points) and 3.7 min (480 k-points) on 16 vCPUs (Intel Xeon).", "r²SCAN single point (24 atoms, 216 k-points, spin-polarised): 72 s on 16 vCPUs (AMD EPYC).", "Together these used 97 vCPU-minutes."]}}